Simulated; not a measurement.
{"formula": "Tl4MgCl6", "space_group": "R-3c", "property": "relaxed structure and formation energy", "method": {"name": "r²SCAN+rVV10", "program": "our DFT code"}, "notes": ["A learned potential took the relaxation's first steps, and DFT finished it. No distortion of lower symmetry was looked for, except any that an order of spins or orbitals brings, so the crystal may be unstable against one.", "The values with spin–orbit coupling rest on a further run, with no atom moved. All the others leave it out. In our tests on six compounds, our DFT code and VASP differed by 0.01 eV per atom on average in the coupling's effect on the formation energy.", "The hull is built from a list of measured and predicted phases of these elements, in the same method. Most of those were relaxed by a learned potential and then loosely by DFT, which in a few left the potential's cell as it was.", "Without spin–orbit coupling, which lowers free atoms of Tl, Pb, Bi and Po, the cohesive energy is too high.", "A label such as Tl1 counts that element's sites, in the structure's order.", "The formation energy is relative to hcp Tl, hcp Mg and Cl₂ molecules.", "Our list of phases has no other structure of this formula, so none was compared.", "Without spin–orbit coupling, the gap in r²SCAN+rVV10 of a halide of Tl or Pb is typically about 10% too narrow.", "With spin–orbit coupling a gap in r²SCAN+rVV10 is usually too narrow, so it needn't be nearer the real one than the gap without."], "structure": {"cell": {"a": 11.93, "c": 15.256}, "sites": [["Tl", "6a", 0, 0, 0.25], ["Tl", "18e", 0.3719, 0, 0.25], ["Mg", "6b", 0, 0, 0], ["Cl", "36f", 0.0254, 0.1842, 0.4044]], "relaxed_in": "r²SCAN+rVV10", "before_relaxation": {"source": "a guess, made by putting other elements into another crystal's structure, and relaxing or resizing it with learned potentials", "space_group": "R-3c", "cell": {"a": 12.112, "c": 15.356}, "sites": [["Tl", "6a", 0, 0, 0.25], ["Tl", "18e", 0.3779, 0, 0.25], ["Mg", "6b", 0, 0, 0], ["Cl", "36f", 0.0263, 0.1828, 0.4051]]}}, "values": {"formation_energy_eV_per_atom": -1.486, "energy_above_hull_meV_per_atom": 18, "cohesive_energy_eV_per_atom": 3.22, "band_gap_eV": 3.55, "gap_is_direct": false, "least_direct_gap_eV": 3.68, "density_g_per_cm3": 5.59, "volume_Å3_per_atom": 28.49, "magnetic_order": "none", "formation_energy_with_spin_orbit_eV_per_atom": -1.419, "band_gap_with_spin_orbit_eV": 3.24, "least_direct_gap_with_spin_orbit_eV": 3.42, "dimensions_of_bonding": 3, "is_polar": false, "nearest_neighbours_Å": {"Mg–Cl": 2.53, "Tl–Cl": 3.13}, "neighbours": {"Tl1": "6 Cl at 3.13 Å [distorted TlCl₆ trigonal prism]", "Tl2": "8 Cl at 3.22 to 3.37 Å", "Mg": "6 Cl at 2.53 Å [MgCl₆ octahedron]", "Cl": "1 Mg at 2.53 Å and 5 Tl at 3.13 to 3.37 Å"}, "shortest_distances_of_other_pairs_Å": {"Tl–Mg": 3.81}, "lowest_mixture_of_other_formulas": [{"formula": "TlCl", "space_group": "Pm-3m", "share_of_atoms": 0.545, "formation_energy_eV_per_atom": -1.214, "structure_is_from": "the Materials Project"}, {"formula": "TlMgCl3", "space_group": "Pnma", "share_of_atoms": 0.455, "formation_energy_eV_per_atom": -1.85, "structure_is_from": "OQMD"}], "energy_above_that_mixture_meV_per_atom": 18}, "notes_on_the_results": {"notes": ["Through its 6 Cl, Tl1 shares faces with 2 Mg, edges with 9 Tl, and corners with 6 Tl (Tl–Cl–Tl 171°). Through its 8 Cl, Tl2 shares faces with 4 Tl and 2 Mg, edges with 7 Tl, and corners with 6 Tl and 2 Mg. Through its 6 Cl, Mg shares faces with 8 Tl, and corners with 6 Tl.", "The relaxed crystal is itself among the listed phases, one built by analogy with a form of Tl₄CaCl₆.", "No moments survive from a start with parallel spins.", "The band gap is indirect, from the zone-boundary point k = (0, 0.5, 1) to Γ. The least direct gap lies at a point near k = (0.28, 0.28, 0). Here k is in the reciprocal axes of the conventional cell."], "on_the_method": {"known_error": "On compounds with a large volume per atom in our tests, it missed measured formation enthalpies by 0.06 eV per atom and volumes by 1.7% on average. Its competing phases and elements may have used any of our builds. Put on one zero, their energies agreed within 0.13 meV per atom in nine of ten, but about one magnetic run in fifty ended in another state."}}, "run_times": {"relaxation_and_ground_state": ["The learned potential PET-MAD, first guess at the structure, which DFT may not use (22 atoms): 9 s on 4 vCPUs (AMD EPYC).", "Our DFT code, r²SCAN+rVV10 single point (22 atoms, 3×3×3 k-mesh, spin-polarised): 9 s on 16 vCPUs (Intel Xeon).", "Our DFT code, r²SCAN+rVV10 single point (22 atoms, 3×3×3 k-mesh): 14 s on 4 vCPUs (Intel Xeon).", "Our DFT code, r²SCAN+rVV10 relaxation, 2 runs (22 atoms): 7 s (80 k-points, 2 steps) and 19 s (3×3×3 k-mesh, 7 steps) on 16 vCPUs.", "Our DFT code, r²SCAN+rVV10 single point with band energies, 3 runs (22 atoms, 3×3×3 k-mesh): from 8 s (bands at 20 k-points) to 11 s (bands at 11 k-points) on 16 vCPUs (Intel Xeon), summing to 30 s.", "Our DFT code, r²SCAN+rVV10+SOC single point with band energies, 2 runs (22 atoms, 3×3×3 k-mesh): 28 s (with a search for the band edges over many further k-points) and 33 s (bands at 11 k-points) on 16 vCPUs (Intel Xeon).", "Together these used 35 vCPU-minutes."]}}